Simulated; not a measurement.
{"formula": "CaV2O6", "space_group": "Pmn2_1", "property": "spin–orbit splittings at the band edges", "method": {"name": "r²SCAN with spin–orbit coupling", "program": "dft", "known_error": "In our tests on 11 semiconductors with no atom heavier than tellurium, r²SCAN's split-off energies were typically 5% under the measured ones (in Carrier and Wei, arXiv:cond-mat/0403409), while its gaps are usually too narrow, and its spin splittings have had only one test against measurement (Sakano et al., arXiv:1205.3005)."}, "notes": ["The bands, and so the gap, were made self-consistent with spin–orbit coupling, with no atom moved.", "Coordinates of k are in the reciprocal axes of the conventional cell.", "The remaining notes are on the crystal's structure and ground state.", "In our tests on thirteen oxides of pentavalent V, the gap in r²SCAN was from 13% narrower than the measured one to 30% wider, and more often wider."], "values": {"r²SCAN_gap_without_the_coupling_eV": 2.8, "r²SCAN_gap_with_the_coupling_eV": 2.79, "valence_top_at": "Γ", "conduction_bottom_at": "near k = (0, 0.42, 0)", "valence_spin_splitting_meV": 0, "valence_spin_splitting_coefficient_α_eV_Å": "under 0.05", "conduction_spin_splitting_meV": 6, "conduction_spin_splitting_coefficient_α_eV_Å": "under 0.05"}, "structure": {"cell": {"a": 6.465, "b": 6.108, "c": 6.136}, "sites": [["Ca", "2a", 0, 0.1577, 0], ["V", "4b", 0.2493, 0.7, 0.0089], ["O", "2a", 0, 0.2473, 0.6306], ["O", "2a", 0, 0.7733, 0.1224], ["O", "4b", 0.2429, 0.1303, 0.2984], ["O", "4b", 0.242, 0.45, 0.9119]], "relaxed_in": "r²SCAN", "starting_structure": "a calculated one from the Alexandria database"}, "ground_state": {"method": "r²SCAN", "program": "dft", "energy_above_hull_meV_per_atom": 72, "magnetic_order": "none"}, "notes_on_the_results": {"notes": ["Without the coupling, neither edge is a threefold level that lies clear of the other bands, so no split-off energy is given.", "Spins at the valence edge: the band's two branches lie within 1 meV of each other. Near Γ they have no splitting that is linear in k, or one with a coefficient under 0.05 eV Å. The fit gives about 0.008, which is too small to be resolved here.", "Spins at the conduction edge: the band's two branches lie 6.2 meV apart. The edge lies 0.086 Å⁻¹ from the zone-boundary point k = (0, 0.5, 0), where time reversal makes them meet, and 1.8 meV lower than the band there. Near that point they have no splitting that is linear in k, or one with a coefficient under 0.05 eV Å. The fit gives about 0.043, which is too small to be resolved here.", "The remaining notes are on the crystal's structure and ground state.", "The crystal lies 72 meV per atom above another structure of this formula, one from the Materials Project in space group C2/m."]}, "run_times": {"this_property": ["r²SCAN+SOC single point with band energies (18 atoms, 36 k-points, with a search for the band edges over many further k-points): 48 s on 16 vCPUs (AMD EPYC)."]}}